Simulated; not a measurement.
{"formula": "Mg2IrPt", "space_group": "P4/mmm", "property": "relaxed structure and formation energy", "method": {"name": "r²SCAN", "program": "our DFT code", "known_error": "On alloys and other crystals with few anions or none in our tests, it missed measured formation enthalpies by 0.05 eV per atom and volumes by 1.5% on average. Its competing phases and elements may have used any of our builds. Put on one zero, their energies agreed within 0.13 meV per atom in nine of ten, but about one magnetic run in fifty ended in another state."}, "notes": ["A learned potential took the relaxation's first steps, and DFT finished it. No distortion of lower symmetry was looked for, except any that an order of spins or orbitals brings, so the crystal may be unstable against one.", "The values with spin–orbit coupling rest on a further run, with no atom moved. All the others leave it out. In our tests on six compounds, our DFT code and VASP differed by 0.01 eV per atom on average in the coupling's effect on the formation energy.", "The hull is built from a list of measured and predicted phases of these elements, in the same method. Most of those were relaxed by a learned potential and then loosely by DFT, which in a few left the potential's cell as it was.", "In our tests the cohesive energies of 22 transition metals missed by 0.4 eV per atom on average, and a compound carries its elements' errors in proportion.", "The states at the Fermi level are averaged over about 0.1 eV.", "The formation energy is relative to hcp Mg, fcc Ir and fcc Pt."], "values": {"formation_energy_eV_per_atom": -0.618, "energy_above_hull_meV_per_atom": 38, "cohesive_energy_eV_per_atom": 4.67, "band_gap_eV": 0.0, "states_at_fermi_level_per_eV_per_atom": 0.34, "unenhanced_sommerfeld_coefficient_mJ_per_K2_per_mol_of_atoms": 0.79, "density_g_per_cm3": 12.05, "volume_Å3_per_atom": 15.02, "magnetic_order": "none", "formation_energy_with_spin_orbit_eV_per_atom": -0.584, "band_gap_with_spin_orbit_eV": 0.0, "states_at_fermi_level_with_spin_orbit_per_eV_per_atom": 0.42, "dimensions_of_bonding": 3, "is_polar": false, "nearest_neighbours_Å": {"Mg–Ir": 2.67, "Mg–Pt": 2.71}, "neighbours": {"Mg": "4 Ir at 2.67 Å, 4 Pt at 2.71 Å and 6 Mg (1 at 3.01, 4 at 3.12 and 1 at 3.16 Å)", "Ir": "8 Mg at 2.67 Å, 2 Pt at 3.08 Å and 4 Ir at 3.12 Å", "Pt": "8 Mg at 2.71 Å, 2 Ir at 3.08 Å and 4 Pt at 3.12 Å"}, "lowest_mixture_of_other_formulas": [{"formula": "MgIr", "space_group": "Cmce", "share_of_atoms": 0.5, "formation_energy_eV_per_atom": -0.401, "structure_is_from": "the Materials Project"}, {"formula": "MgPt", "space_group": "P4/mmm", "share_of_atoms": 0.5, "formation_energy_eV_per_atom": -0.912, "structure_is_by_analogy": true}], "energy_above_that_mixture_meV_per_atom": 38}, "structure": {"cell": {"a": 3.122, "c": 6.165}, "sites": [["Mg", "2g", 0, 0, 0.2437], ["Ir", "1c", 0.5, 0.5, 0], ["Pt", "1d", 0.5, 0.5, 0.5]], "relaxed_in": "r²SCAN", "before_relaxation": {"source": "a calculated one from the Alexandria database", "space_group": "P4/mmm", "cell": {"a": 3.152, "c": 6.219}, "sites": [["Mg", "2g", 0, 0, 0.2422], ["Ir", "1c", 0.5, 0.5, 0], ["Pt", "1d", 0.5, 0.5, 0.5]]}}, "notes_on_the_results": {"notes": ["Another structure of this formula, one from the Materials Project in space group Fm-3m, lies 5 meV per atom below the crystal. That structure has a formation energy of −0.623 eV per atom and 15.0 Å³ per atom, and is listed with 4 atoms in its primitive cell. On its own mesh of k-points, that structure's gap is zero in r²SCAN.", "No lower state came from starting with parallel spins."]}, "run_times": {"relaxation_and_ground_state": ["The learned potential PET-MAD, first guess at the structure, which DFT may not use (4 atoms): 12 s on 4 vCPUs (AMD EPYC).", "Our DFT code, r²SCAN single point, 4 runs (4 atoms): from 8 s to 10 s (both of those: 512 k-points, spin-polarised, light settings) on 4 vCPUs (Intel Xeon), summing to 35 s.", "Our DFT code, r²SCAN relaxation (4 atoms, 576 k-points, 4 steps): 9 s on 4 vCPUs (Intel Xeon).", "Our DFT code, r²SCAN relaxation (4 atoms, 3,388 k-points, 5 steps): 8 s on 16 vCPUs (Intel Xeon).", "Our DFT code, r²SCAN single point with band energies (4 atoms, 810 k-points, bands at 325 k-points): 12 s on 4 vCPUs (Intel Xeon).", "Our DFT code, r²SCAN single point with density of states (4 atoms, 2,250 k-points): 15 s on 4 vCPUs (Intel Xeon).", "Our DFT code, r²SCAN+SOC single point with density of states (4 atoms, 2,250 k-points): 23 s on 16 vCPUs (Intel Xeon).", "Together these used 14 vCPU-minutes."]}}